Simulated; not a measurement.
{"formula": "Cd2GeSiP4", "space_group": "I-4", "property": "point defect", "of": {"defect": "O on P's site"}, "method": {"name": "HSE06 supercell at one k-point, with the atoms held where r²SCAN left them after a search in PBEsol, and corrected for its size", "program": "VASP 6.6.1, with our DFT code for the band gap and the permittivities, and pydefect 0.10.1 for the correction", "known_error": "Twenty donors' levels were 0.13 eV from measured ones on average, but the eight deeper than 0.1 eV were 0.3 off and the worst 1.2."}, "notes": ["Charges from +1 to −1 were calculated, in a supercell of 48 atoms whose images lie 10.5 Å apart. There, at one mean-value k-point, away from Γ, VASP relaxed eleven defect structures with PBEsol, and then, with r²SCAN, the best at each charge that the defect held. A relaxation stops, often at its first step in the second functional, once it is predicted to gain under 4 meV more in the first or 8 meV in the second, and that gain is counted. One that runs out of steps may have up to 50 meV left. The size correction (after Kumagai and Oba) uses a static permittivity of 12.5 to 12.8 by axis.", "Only the nearest neighbours are listed, so longer bonds may be left out.", "The remaining notes are on the crystal's structure and ground state.", "The gap in r²SCAN is typically 20 to 30% too narrow, by our tests."], "values": {"host_band_gap_eV": 2.08, "stable_charges": [1, -1], "further_charges_may_be_stable": true, "transition_levels": [{"charges": "+1/-1", "above_valence_band_eV": 0.99, "below_conduction_band_eV": 1.09}]}, "structure": {"cell": {"a": 5.728, "c": 10.65}, "sites": [["Cd", "2a", 0, 0, 0], ["Cd", "2c", 0, 0.5, 0.25], ["Ge", "2b", 0, 0, 0.5], ["Si", "2d", 0, 0.5, 0.75], ["P", "8g", 0.2101, 0.2561, 0.628]], "relaxed_in": "r²SCAN", "starting_structure": "a calculated one from the Open Quantum Materials Database"}, "ground_state": {"method": "r²SCAN", "program": "our DFT code", "energy_above_hull_meV_per_atom": 0, "magnetic_order": "none"}, "notes_on_the_results": {"notes": ["VASP then ran HSE06 on three of the defect's structures and on the perfect cell, with the atoms held. Those are the states that were stable in r²SCAN or might become so, and the hybrid hasn't tested any other charge. The valence-band top is the perfect cell's highest level, moved by r²SCAN's step from its k-point to the true top, and the gap of 2.1 eV is HSE06's by our DFT code.", "As the Fermi level rises through the gap, the defect's charge goes from +1 to −1. (+1/−1) lies 0.99 eV above the valence-band top and 1.09 eV below the conduction-band bottom. It takes more than one electron at once, but there the charge 0 lies 0.02 eV higher, so near that a negative U isn't shown.", "Counting from the valence-band top, the study from r²SCAN's energies, in the same gap, has (+1/0) at 0.82 eV; (0/−1) at 0.94 eV.", "At a charge of +1, it has 1 Si at 1.68 Å and 1 Ge at 1.93 Å, where P had 1 Si at 2.26 Å, 1 Ge at 2.34 Å and 2 Cd at 2.57 Å (of which 2 Cd are now 3.19 to 3.41 Å away), and lies 0.6 Å off the site. At a charge of −1, it has 1 Si at 1.63 Å and 2 Cd at 2.32 to 2.35 Å, where P had 1 Si at 2.26 Å, 1 Ge at 2.34 Å and 2 Cd at 2.57 Å (of which 1 Ge is now 2.95 Å away), and lies 0.8 Å off the site."]}, "run_times": {"this_property": ["Our DFT code, r²SCAN single point (8 atoms, 4×4×4 k-mesh): 10 s on 4 vCPUs (AMD EPYC).", "Our DFT code, HSE06 single point with band energies (8 atoms, 4×4×4 k-mesh, bands at 1 k-point): 28 s on 16 vCPUs (AMD EPYC).", "Our DFT code, r²SCAN single point with band energies (8 atoms, 5×5×5 k-mesh, bands at 4 k-points): 7 s on 4 vCPUs (AMD EPYC).", "Our DFT code, r²SCAN DFPT Γ-point phonons, permittivity and Born charges with their ground state (8 atoms, 5×5×5 k-mesh, further k-points of its own for the field's response): 30 s on 16 vCPUs (AMD EPYC).", "pydefect, finite-size charge corrections, 12 runs: 2 to 3 s each on 4 vCPUs (Intel Xeon), summing to 26 s.", "Its runs, timed or not, include those on the perfect crystal, and the semilocal search for the defect's structures."]}}